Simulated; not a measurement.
{"formula": "BaHgS2", "space_group": "Pmc2_1", "property": "relaxed structure and ground state", "method": {"name": "LDA", "program": "dft", "in_general": "The crystal is relaxed with density functional theory in a plane-wave PAW code, using LDA, the local density approximation, with spin. DFT starts from a learned potential's guess (PET-MAD or PET-OMat) where that lies near the starting structure, and from the starting structure too where the guess goes far. A few collinear magnetic orders are tried wherever a moment survives, and the relaxation keeps the starting symmetry unless such an order lowers it. All this is at 0 K, for perfectly ordered crystals, without zero-point energy, spin–orbit coupling, a Hubbard U or long-range dispersion forces.", "caveats": ["Its PAW files were made for PBE, and in tests two programs' LDA formation energies typically differed by 0.01 eV per atom, and by 0.02 in oxides."]}, "structure": {"cell": {"a": 4.151, "b": 14.031, "c": 7.178}, "sites": [["Ba", "2a", 0, 0.1018, 0], ["Ba", "2a", 0, 0.3919, 0.3201], ["Hg", "2b", 0.5, 0.1415, 0.5083], ["Hg", "2b", 0.5, 0.3512, 0.8377], ["S", "2a", 0, 0.2253, 0.6191], ["S", "2b", 0.5, 0.0155, 0.2725], ["S", "2b", 0.5, 0.2606, 0.1103], ["S", "2b", 0.5, 0.4706, 0.6111]], "relaxed_in": "LDA", "starting_structure": "a measured one from the Crystallography Open Database", "before_relaxation": {"space_group": "Pmc2_1", "cell": {"a": 4.217, "b": 14.409, "c": 7.335}, "sites": [["Ba", "2a", 0, 0.102, 0], ["Ba", "2a", 0, 0.391, 0.3233], ["Hg", "2b", 0.5, 0.1409, 0.5019], ["Hg", "2b", 0.5, 0.351, 0.8359], ["S", "2a", 0, 0.222, 0.6129], ["S", "2b", 0.5, 0.0164, 0.2757], ["S", "2b", 0.5, 0.2628, 0.1047], ["S", "2b", 0.5, 0.4682, 0.6138]]}}, "values": {"volume_Å3_per_atom": 26.13, "density_g_per_cm3": 6.39, "formation_energy_eV_per_atom": -1.255, "band_gap_eV": 1.08, "least_direct_gap_eV": 1.13, "magnetic_order": "none"}, "measured": ["Measured at an unlisted temperature: a = 4.217 Å, b = 14.409 Å and c = 7.335 Å (Wu et al., Inorganic Chemistry, 2015; COD 4342638). The relaxed volume is 6.2% smaller. In the measured cell, the relaxed fractional coordinates put every atom within 0.06 Å of its measured place."], "notes_on_the_results": {"notes": ["Relaxed BaHgS₂: space group Pmc2_1, 16 atoms in the primitive cell, 26.13 Å³ per atom, 6.39 g/cm³", "Neighbours: Ba1 has 7 S at 3.10 to 3.24 Å. Ba2 has 7 S at 3.14 to 3.21 Å. Hg1 has 4 S (1 at 2.45, 2 at 2.51 and 1 at 2.91 Å) [HgS₄, with angles of 84, 99, 111 and 124°; 1 more S at 3.31 Å]. Hg2 has 5 S (2 at 2.33, 2 at 3.15 and 1 at 3.18 Å, the nearest two 167° apart). S1 has 4 Hg (2 at 2.51 and 2 at 3.15 Å, the nearest two 111° apart) and 2 Ba at 3.17 and 3.24 Å. S2 and S4 have 2 Hg (1 at 2.33 to 2.45 and 1 at 2.91 to 3.18 Å) and 4 Ba at 3.10 to 3.21 Å. S3 has 1 Hg at 2.33 Å and 4 Ba (2 at 3.15 and 2 at 3.16 Å). The shortest Hg–Hg distance is 3.77 Å and Ba–Hg 4.00 Å.", "Formation energy: −1.255 eV per atom, from bcc Ba (space group Im-3m), solid Hg (space group R-3m) and orthorhombic S₈ (space group Fddd).", "Magnetism: no moments survive from a start with parallel spins.", "Band gap (LDA): 1.08 eV, indirect, from a point near k = (0.05, 0, 0) to the zone-boundary point k = (0, 0.5, 0). At their nearest, the two edges' k-points lie 0.24 Å⁻¹ apart. The least direct gap is 1.13 eV, at the zone-boundary point k = (0, 0.5, 0). Here k is in the reciprocal axes of the conventional cell."]}, "run_times": {"this_calculation": ["LDA single point, 2 runs (16 atoms): 16 s (24 k-points, spin-polarised) and 20 s (96 k-points) on 4 vCPUs (AMD EPYC).", "LDA relaxation (16 atoms, 24 k-points, 6 steps): 19 s on 4 vCPUs (AMD EPYC).", "LDA single point with band energies, 3 runs (16 atoms, 24 k-points): from 10 s (bands at 8 k-points) to 21 s (bands at 44 k-points) on 4 vCPUs (AMD EPYC), summing to 41 s.", "Together these used 6.4 vCPU-minutes."]}}